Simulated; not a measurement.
{"formula": "BaAg2CuV2O8", "space_group": "P-1", "property": "magnetic ordering temperature, exchange couplings and magnons", "method": {"name": "r²SCAN+U (U = 3 eV on Cu and 1 eV on V) fit to collinear orders' energies, with a classical Monte Carlo", "program": "The DFT code and UppASD 6.0.2", "known_error": "Our tests had too few crystals with such spins to give its error."}, "notes": ["These values belong to the calculated collinear order, which may well not be the real one, and another order would have others.", "The couplings are from the energies of collinear orders, with the relaxed crystal held. 14 runs were made, in cells of up to 56 atoms. The k-meshes have 16 to 32 points.", "Without a U, this fit gave KCuF₃ five times its measured temperature, so with spins on Cu its temperatures may be far too high.", "The model leaves out anisotropy, which can hold a collinear order against a small gain.", "The Curie–Weiss temperature is much rougher than an ordering temperature, and can have the wrong sign where couplings compete.", "A coupling's neighbours are the number of such pairs that an atom of its first site has, on average.", "With the same couplings, quantum spins S would have mean-field and Curie–Weiss temperatures (S + 1)/S times as large as these classical ones.", "With a U the couplings and magnons may still be too strong. Classical spins order too low, which can hide that in the temperature.", "An element's sites are numbered as they come in the structure.", "The remaining notes are on the crystal's structure and ground state.", "In our tests on ten oxides and oxychlorides of divalent Cu, the gap in r²SCAN with a U missed measured ones by 0.4 eV on average, and was from 1.0 too narrow to 0.4 too wide.", "r²SCAN+U can choose the wrong magnetic order, or give one to a crystal that really has none.", "Where Cu is beyond divalent, the gap and the moments can be false: r²SCAN with a U gave both to LaCuO₃, whose films are paramagnetic metals (Wang et al., arXiv:2504.07369, 2025)."], "caution": "Some of these results are doubtful; see the notes after them.", "structure": {"cell": {"a": 5.41, "b": 5.609, "c": 14.266, "alpha": 94.96, "beta": 90.73, "gamma": 117.47}, "sites": [["Ag", "2i", 0.2938, 0.6049, 0.091], ["Ag", "2i", 0.335, 0.6788, 0.5911], ["Ba", "2i", 0.0493, 0.0648, 0.7518], ["Cu", "1a", 0, 0, 0], ["Cu", "1b", 0, 0, 0.5], ["V", "2i", 0.3332, 0.674, 0.3729], ["V", "2i", 0.3668, 0.7318, 0.8753], ["O", "2i", 0.0738, 0.7502, 0.4152], ["O", "2i", 0.1726, 0.4403, 0.9247], ["O", "2i", 0.255, 0.3508, 0.3912], ["O", "2i", 0.2782, 0.9817, 0.9162], ["O", "2i", 0.2751, 0.1621, 0.1056], ["O", "2i", 0.286, 0.6628, 0.7588], ["O", "2i", 0.3365, 0.0937, 0.5785], ["O", "2i", 0.3502, 0.7124, 0.2567]], "relaxed_in": "r²SCAN+U (U = 3 eV on Cu and 1 eV on V)", "starting_structure": "a calculated one from the Materials Project"}, "values": {"curie_temperature_K": null, "mean_field_temperature_K": null, "curie_weiss_temperature_K": -0.62, "model_keeps_the_order": false, "magnon_bandwidth_meV": null, "mean_spins_with_what_they_induce_μB": {"Cu1": 1.0, "Cu2": 1.0}, "chief_couplings": [{"pair": "Cu1–Cu1", "distance_Å": 5.41, "neighbours": 2, "J_meV": -0.78}, {"pair": "Cu2–Cu2", "distance_Å": 5.41, "neighbours": 2, "J_meV": 0.66}, {"pair": "Cu1–Cu2", "distance_Å": 7.13, "neighbours": 2, "J_meV": -0.02}]}, "ground_state": {"method": "r²SCAN+U", "program": "dft", "energy_above_hull_meV_per_atom": 11, "magnetic_order": "ferromagnetic", "kind_of_order_is_decided_in_this_method": false}, "notes_on_the_results": {"notes": ["They are fitted to E = −Σ J e·e over pairs of unit vectors, so a positive J favours parallel spins. There are 7 couplings, out to 7.1 Å, which take in those of longer bonds. Of the couplings, 4 are too small to tell from none, and taken as none. The fit misses the energies by 0.01 meV per spin, where those energies span 0.79 meV per spin. One of the orders lies 0.17 meV per spin below the calculated order.", "All of one atom's couplings add up to: Cu1 −1.60, Cu2 +1.28 meV.", "Cooled in UppASD, the model ends in a spiral or canted state, 0.80 meV per spin below this order. In that state the Cu1–Cu1 pairs at 5.41 Å that are parallel in this order have a mean cosine of −1.00, and the Cu1–Cu2 pairs at 7.13 Å that are parallel in this order have a mean cosine of −0.02.", "In a classical Monte Carlo (UppASD) it is disordered even at a twenty-fifth of the 6.0 K of mean field, so no ordering temperature or magnons are given. Its couplings of over a twentieth of the strongest join the spins only into chains.", "The remaining notes are on the crystal's structure and ground state.", "The magnetic order is undecided, since the lowest states are too close to rank with confidence.", "The gap depends on the order: in r²SCAN+U and on the same k-points, another state, with opposed spins and no net moment, has a gap that is 0.06 eV wider."]}, "run_times": {"this_property": ["r²SCAN+U single point, 14 runs (spin-polarised): from 20 s (28 atoms, 32 k-points) to 82 s (56 atoms, 16 k-points) on 16 vCPUs, summing to 9.8 min.", "UppASD, classical Heisenberg Monte Carlo temperature scan with the model's ground state (2 spins and 4 couplings per cell, supercells of some thousands of spins): 17 s on 16 vCPUs (AMD EPYC).", "Together these used 2.7 vCPU-hours."]}}